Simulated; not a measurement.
{"formula": "Na2PbP4O12", "space_group": "P4/nbm", "property": "electric field gradients and quadrupole couplings", "method": {"name": "r²SCAN", "program": "dft", "known_error": "In our tests on 74 crystals, 83 quadrupole couplings of various elements lay typically 10% from the measured ones, and within 25% four times in five, though small ones can be far off."}, "notes": ["The gradients are for atoms at rest. Vzz is the tensor's principal value of largest size. A coupling is the size of eQVzz/h, for the isotope's tabulated quadrupole moment Q (Stone, IAEA, INDC(NDS)-0833, 2021). A site's number counts its element's sites in the structure's order.", "Spin–orbit coupling is left out, which can move the gradients at and beside Pb. In our tests it moved some heavy elements' by next to nothing, and Bi's in Bi₂Se₃ by over half.", "We haven't compared a gradient at Pb with measurement, so the known error doesn't cover it.", "The remaining notes are on the crystal's structure and ground state.", "The gap in r²SCAN is typically 20 to 30% too narrow, by our tests.", "With spin–orbit coupling a gap in r²SCAN is usually too narrow, so it needn't be nearer the real one than the gap without."], "caution": "Some of these results are doubtful; see the notes after them.", "values": {"sites": {"Na": {"Vzz_1e21_V_per_m2": 1.73, "asymmetry": 0.86, "Vzz_axis": "at 89° to its shortest bond (to O)", "isotope": "23Na", "quadrupole_coupling_size_MHz": 4.36, "highest_NQR_line_MHz": 2.43}, "Pb": {"Vzz_1e21_V_per_m2": 1.8, "asymmetry": 0.0}, "P": {"Vzz_1e21_V_per_m2": -8.08, "asymmetry": 0.59}, "O1": {"Vzz_1e21_V_per_m2": 13.0, "asymmetry": 0.43, "isotope": "17O", "quadrupole_coupling_size_MHz": 8.03, "highest_NQR_line_MHz": 2.33}, "O2": {"Vzz_1e21_V_per_m2": 8.64, "asymmetry": 0.18, "isotope": "17O", "quadrupole_coupling_size_MHz": 5.35, "highest_NQR_line_MHz": 1.59}}}, "structure": {"origin_choice": 2, "cell": {"a": 9.915, "c": 4.996}, "sites": [["Na", "4e", 0, 0, 0], ["Pb", "2a", 0.25, 0.25, 0], ["P", "8l", 0.5394, 0.25, 0.5], ["O", "8m", 0.1415, 0.8585, 0.3665], ["O", "16n", 0.034, 0.1864, 0.2735]], "relaxed_in": "r²SCAN", "starting_structure": "a guess, made by putting other elements into another crystal's structure, and relaxing or resizing it with learned potentials"}, "ground_state": {"method": "r²SCAN", "program": "dft", "energy_above_hull_meV_per_atom": 1, "magnetic_order": "none"}, "notes_on_the_results": {"notes": ["Where the asymmetry is near 1, Vzz's sign and axis say little."]}, "run_times": {"this_property": ["r²SCAN single point with electric field gradients (38 atoms, 80 k-points): 17 s on 16 vCPUs (Intel Xeon)."]}}